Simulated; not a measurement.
{"material": "amorphous B₀.₆Ta₀.₄O₁.₉ on monolayer MoSe₂", "family": "amorphous insulators on monolayer channels", "design": {"channel": "MoSe2", "host": "B", "guest": "Ta", "share": 0.4, "nitrogen": 0}, "what": "band alignment of amorphous B₀.₆Ta₀.₄O₁.₉ and monolayer MoSe₂, as the mean of 16 stacks", "method": "A stack is periodic, with one perfect trigonal prismatic sheet of 12 formula units between the two faces of a film of the insulator. The film was melted and quenched alone by the learned potential PET-MAD, with every mass set to 25 u, and four hydrogens on each face, which extra anions balance (two H₂O in an oxide). Restraints kept it within 21 Å, the anions apart, and each hydrogen on an anion near its face. That potential, with D3's dispersion, laid the sheet on the film and set the stack's height. Then r²SCAN+rVV10 relaxed its atoms for up to about eight steps at Γ, and r²SCAN at one other k-point lined up the sheet and the film's middle by the potentials at their atoms. The insulator's edges are medians over 6 cells of the glass alone, which PET-MAD quenched and r²SCAN relaxed. They are from PBE0 with 1/ε∞ of exact exchange, in one snapshot of PET-MAD's zero-point and 300 K vibrations. The sheet is cut from the 2H crystal, as r²SCAN+rVV10 relaxes that. Its edges are the free sheet's in HSE06, each moved as spin–orbit coupling moves r²SCAN's. The code is our DFT code, but for the crystal, the spin–orbit shifts and the glass's ε∞, which are VASP's. The optical permittivity is from r²SCAN in VASP.", "check_against_measurements": {"summary": "This method failed its check, against 20 barriers for holes by photoemission on MoS₂ and WS₂ of one or more layers. A change of insulator was 1.31 eV off (root mean square), where 0.5 was allowed and predicting no change gives 1.28. The values were 1.0 eV off, and the worst, one each of TiO₂ and ZnO, 2.5 eV. Three changes of channel on silica were 0.95 eV off, against 0.57. Six conduction edges by internal photoemission were from 0.4 eV too low to 1.4 eV too high. These figures are from before hydrogen was tethered to the anions in the melt. The channel's gap, which the barrier for electrons subtracts, is unchecked, as are the density, the permittivity and the bonds.", "properties": {}}, "caveats": ["The barriers rest on the dipoles of the film's faces, which the potential and the assumed amount of hydrogen set, and the standard errors leave that out. The potential feels no long-range field, and nothing keeps a film unpolarised. So a stack's barriers are for the film's middle, between faces whose own can differ by 2 eV. An insulator that is grown on a sheet may meet it quite differently, and its screening of the sheet's gap isn't included.", "A stack has a gap if r²SCAN gives it over 0.3 eV at its one k-point. The others are averaged in, and the mean is unsound if they are the majority.", "By our own rule, a cell is partly crystallised if its cations' strongest Bragg peak is over half a perfect crystal's. Glassy ones have 0.15 to 0.4 of it, and some lie between.", "The hybrid's gaps of these glasses can miss those of real films by about 2 eV either way. Silica's is 9.9 eV against a measured 8.9 (Afanas'ev and Stesmans, 2000).", "The quick quench leaves defects in some films, such as molecules of water, or silicon with under four anions."], "percent_of_stacks_with_a_gap": 100.0, "channel_gap_ev": 1.799, "values": {"electron_barrier_ev": 1.151, "hole_barrier_ev": 3.82, "insulator_gap_ev": 6.769, "density_g_cm3": 4.281, "optical_permittivity": 2.887}, "standard_errors_of_sampling": {"electron_barrier_ev": 0.131, "hole_barrier_ev": 0.127, "insulator_gap_ev": 0.166, "density_g_cm3": 0.07, "optical_permittivity": 0.075}, "standard_deviation_between_stacks_ev": 0.336, "with_the_glass_edges_from": {"r2scan": {"electron_barrier_ev": 0.173, "hole_barrier_ev": 2.274}, "hse06": {"electron_barrier_ev": 0.52, "hole_barrier_ev": 3.055}, "dielectric_dependent_pbe0_at_rest": {"electron_barrier_ev": 1.201, "hole_barrier_ev": 4.073}}, "partly_crystallised_but_counted_with_the_rest": {"stacks": "0 of 16", "cells_of_the_glass": "0 of 6"}, "estimate_for_four_sheets": {"how": "No such stack was calculated. Four free sheets' edges are placed by the potentials at their outermost sheet's atoms, in the monolayer's line-up. They are from a 6×6 k-mesh, which can widen the gap by about 0.1 eV.", "electron_barrier_ev": 1.19, "hole_barrier_ev": 4.041, "channel_gap_ev": 1.539}, "definitions": "The barrier for holes is the channel's valence edge less the insulator's, and that for electrons is the insulator's conduction edge less the channel's. By our own rule, the glass's valence edge passes over one filled level for every 20 anions, which in oxides usually puts it 0.2 to 0.7 eV under the highest, and with nitrogen can put it further. Its conduction edge passes over up to as many empty levels that are spread over fewer than ten atoms.", "run_times": ["r²SCAN and HSE06 on the channel in our DFT code, 2 runs (3 to 12 atoms): 10 to 58 s each on 16 vCPUs (AMD EPYC).", "melt, quench and vibrations of the glass with PET-MAD, 6 runs (116 atoms): 1,143 to 2,749 s each on 4 vCPUs (AMD EPYC, Intel Xeon).", "r²SCAN relaxation of the glass in our DFT code, 6 runs (116 atoms): 215 to 746 s each on 16 vCPUs (AMD EPYC, Intel Xeon).", "levels of the glass in our DFT code, once with HSE06 and twice with dielectric-dependent PBE0, 6 runs (116 atoms): 225 to 488 s each on 16 vCPUs (AMD EPYC, Intel Xeon).", "melt and quench of the film with PET-MAD, 16 runs (145 atoms): 2,550 to 3,404 s each on 4 vCPUs (AMD EPYC).", "relaxation of the sheet on the film with PET-MAD and D3, 16 runs (181 atoms): 403 to 692 s each on 4 vCPUs (AMD EPYC).", "r²SCAN+rVV10 relaxation of the stack in our DFT code, 16 runs (181 atoms): 81 to 337 s each on 16 vCPUs (AMD EPYC, Intel Xeon)."]}